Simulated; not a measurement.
{"formula": "C12H24N3O12Sm", "space_group": "R3", "property": "band gap", "method": {"name": "HSE06, without phonons or spin–orbit coupling", "program": "our DFT code", "known_error": "In our tests on crystals of molecules or rare-gas atoms, HSE06's gap was 2 to 4.6 eV narrower than our G₀W₀'s and 3.8 narrower than one measured band gap, though 0.3 above one edge of absorption."}, "notes": ["HSE06's band edges were sought on its k-mesh, at points where the ground state's bands lie at or near their edges, and where its own levels pointed to a narrower gap. So a place that symmetry doesn't fix is usually taken from those bands, and is only rough.", "Real 4f levels can lie within the gap, and absorb light below it.", "Coordinates of k are in the reciprocal axes of the conventional cell.", "The remaining notes are on the crystal's structure and ground state.", "Sm is calculated as trivalent, with its 4f electrons held in the core, so their moment and levels are left out. Its PAW file is pslibrary's, regenerated with an added f projector that was set by agreement with VASP.", "Sm's empty 4f level may really lie below the conduction band, and narrow the gap."], "structure": {"cell": {"a": 16.011, "c": 5.942}, "sites": [["N", "9b", 0.0707, 0.8157, 0.006], ["H", "9b", 0.0093, 0.1126, -0.0306], ["H", "9b", 0.0283, 0.3966, 0.8397], ["H", "9b", 0.0282, 0.4853, 1.0169], ["H", "9b", 0.0185, 0.7307, 0.7154], ["H", "9b", 0.0435, 0.8261, 0.1511], ["H", "9b", 0.1517, 0.7302, 0.5244], ["H", "9b", 0.1426, 0.4145, 0.2241], ["H", "9b", 0.1877, 0.0591, 0.1385], ["Sm", "3a", 0, 0, 0.3938], ["C", "9b", 0.0139, 0.5016, 0.6591], ["C", "9b", 0.0118, 0.7863, 0.8065], ["C", "9b", 0.0327, 0.8672, 0.6429], ["C", "9b", 0.1126, 0.3372, 0.1998], ["O", "9b", -0.0036, 0.8439, 0.4488], ["O", "9b", 0.0452, 0.1243, 0.7025], ["O", "9b", 0.1169, 0.0206, 0.1202], ["O", "9b", 0.1588, 0.3599, 0.8101]], "relaxed_in": "r²SCAN+rVV10", "starting_structure": "a measured one from the Crystallography Open Database"}, "values": {"band_gap_eV": 6.62, "gap_type": "indirect", "valence_top_at": "near k = (0.03, 0.97, 0.03)", "conduction_bottom_at": "zone-boundary point k = (0.5, 0, 0.5)", "least_direct_gap_eV": 6.71, "least_direct_gap_at": "zone-boundary point k = (0.5, 0, 0.5)"}, "ground_state": {"method": "r²SCAN+rVV10", "program": "our DFT code", "energy_above_hull_meV_per_atom": 89, "band_gap_eV": 5.44, "magnetic_order_without_4f_moments": "none"}, "notes_on_the_results": {"notes": ["The remaining notes are on the crystal's structure and ground state.", "Its volume ends 7% smaller than in the measured structure from which it began. The calculation leaves out thermal and zero-point expansion."]}, "run_times": {"this_property": ["Our DFT code, HSE06 single point with band energies (52 atoms, 16 k-points, bands at 2 k-points): 97 s on 16 vCPUs (AMD EPYC)."]}}